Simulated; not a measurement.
{"formula": "Sb2(SO4)3", "space_group": "P2_1/c", "property": "point defect", "of": {"defect": "F on O's site", "site": ["O", "4e", 0.0948, 0.5537, 0.2387]}, "method": {"name": "r²SCAN supercell at one k-point, searched from several starting structures in PBEsol, corrected for its size, and set against HSE06's band edges", "program": "VASP 6.6.1, with our DFT code for the band edges and the permittivity, and pydefect 0.10.1 for the correction"}, "notes": ["The remaining notes are on the crystal's structure and ground state.", "The gap in r²SCAN is typically 20 to 30% too narrow, by our tests.", "With spin–orbit coupling a gap in r²SCAN is usually too narrow, so it needn't be nearer the real one than the gap without."], "caution": "Some of these results are doubtful; see the notes after them.", "structure": {"cell": {"a": 13.169, "b": 4.822, "c": 17.804, "beta": 126.43}, "sites": [["Sb", "4e", 0.1223, 0.1969, 0.4429], ["Sb", "4e", 0.3487, 0.0552, 0.7793], ["S", "4e", 0.1625, 0.6297, 0.6091], ["S", "4e", 0.1779, 0.6759, 0.3306], ["S", "4e", 0.4419, 0.0574, 0.6123], ["O", "4e", 0.0524, 0.5058, 0.5981], ["O", "4e", 0.0948, 0.5537, 0.2387], ["O", "4e", 0.1551, 0.5606, 0.3989], ["O", "4e", 0.1361, 0.5912, 0.0705], ["O", "4e", 0.1702, 0.5248, 0.8338], ["O", "4e", 0.2072, 0.057, 0.0666], ["O", "4e", 0.2712, 0.641, 0.7112], ["O", "4e", 0.3128, 0.5882, 0.3714], ["O", "4e", 0.3184, 0.0663, 0.5193], ["O", "4e", 0.4339, 0.5474, 0.1851], ["O", "4e", 0.4701, 0.1115, 0.3938], ["O", "4e", 0.4849, 0.1422, 0.1313]], "relaxed_in": "r²SCAN", "starting_structure": "a calculated one from the Open Quantum Materials Database"}, "values": {"host_band_gap_eV": 5.58, "stable_charges": [1, -1], "transition_levels": [{"charges": "+1/-1", "above_valence_band_eV": 2.66, "below_conduction_band_eV": 2.92}], "formation_energy_with_fermi_level_at_valence_band_top_eV": {"+1": -1.82, "-1": 3.51}, "formation_energy_with_fermi_level_in_mid_gap_eV": 0.72, "growth_for_these_energies": {"favours_the_defect": "most", "chemical_potentials_from_elements_at_0_K_eV": {"F": -2.52, "O": -1.56}, "in_equilibrium_with": ["elemental S", "solid Sb₂F₇ from the Materials Project", "solid SO₂F₂ from the Materials Project"]}}, "ground_state": {"method": "r²SCAN", "program": "our DFT code", "energy_above_hull_meV_per_atom": 0, "magnetic_order": "none"}, "notes_on_the_results": {"notes": ["Charges from +1 to −1 were calculated, in a supercell of 136 atoms whose images lie 9.6 Å apart. There, at one mean-value k-point, away from Γ, VASP relaxed 15 defect structures with PBEsol, and then, with r²SCAN, the best at each charge that the defect held. A relaxation stops, often at its first step in the second functional, once it is predicted to gain under 4 meV more in the first or 8 meV in the second, and that gain is counted. One that runs out of steps may have up to 50 meV left. The size correction (after Kumagai and Oba) uses a static permittivity of 17 to 26 by axis. Of three sites it is on the one that is lowest at a charge of +1, by 0.07 and 0.36 eV in PBEsol. Its other charges were started only there, and on another site its levels may differ. Of the twelve sites that O has, only three were calculated.", "Aligned by the mean electrostatic potential, HSE06's valence-band top lies 0.58 eV below r²SCAN's, and its conduction-band bottom 0.33 eV above r²SCAN's, whose gap is 4.67 eV with the supercell's settings. These values leave out spin–orbit coupling, which narrows the ground state's gap by 0.11 eV. Unless it is said below, a deep level stays put while those edges move, so its depth changes by that edge's shift.", "The level (+1/−1) takes more than one electron at once (negative U), and there the charge 0 lies 0.29 eV higher with its hole self-trapped (and its self-interaction taken out).", "At a charge of +1, it has 1 S at 1.58 Å, where O had 1 S at 1.45 Å. At a charge of −1, it has 1 Sb at 2.05 Å, where O had 1 S at 1.45 Å (of which 1 S is now 2.66 Å away), and lies 1.2 Å off the site.", "The following capture's numbers are only for information, and aren't settled, since one of its two states is never stable. At a charge of 0 the defect can capture an electron from the conduction-band bottom, which frees 3.21 eV. The atoms then move, by 5.9 amu^½ Å in mass-weighted distance, and give 1.93 eV to phonons, so the emission peaks at 1.28 eV. Of that relaxation, 0.40 eV is the correction for the cell's size, mostly for the ions' polarisation beyond it. The motion and its forces are only those within the cell. By the forces that set off that motion, the phonons' mean energy is 80 meV, and so the Huang–Rhys factor is 24. That makes the band 0.92 eV wide at half its height in the cold, and 0.97 eV at 300 K. The two states' parabolas cross 0.21 eV up, which is the classical barrier to capture without light. Any error in HSE06's gap passes into these energies. This capture is at the level (0/−1), 2.37 eV above the valence-band top and 3.21 eV below the conduction-band bottom. That isn't among the levels above, since the state at a charge of 0 misses being stable by 0.29 eV where it comes nearest. In that state the hole traps itself. 37% of its orbital is on one S, with 54% in all on three O nearby. The S's 3 bonds to O, of 1.51 to 1.57 Å, shorten by 0.06 Å. The S moves 0.22 Å relative to those neighbours. A bond breaks between one O and one Sb, which part from 2.26 to 2.78 Å.", "With the Fermi level at the valence-band top, the formation energy is 1.13 eV at a charge of 0. By these runs that charge is never stable.", "F₂ and O₂ are taken as no richer than at 1000 K and 1 bar, and all else is at 0 K. With the Fermi level less than 1.82 eV above the valence-band top, or less than 2.07 eV below the conduction-band bottom, its energy is below zero, so it would form until it had pushed the Fermi level back.", "Only the nearest neighbours are listed, so longer bonds may be left out. HSE06 often makes so wide a gap too narrow, by a few tenths of an eV or, in the widest, by over 2 eV, so levels may lie further from one edge or both than is given, and one just inside the true gap may be missed. The edges' error also passes into the formation energies of charged states, and of those with a shallow or localised carrier.", "The remaining notes are on the crystal's structure and ground state.", "The ground state's band edges weren't searched for again with spin–orbit coupling, so its gap with that may be too wide."], "on_the_method": {"known_error": "Twenty donors' levels were 0.15 eV from measured ones on average, but the seven deeper than 0.1 eV were 0.4 off and the worst 1.4; formation energies were 0.5 eV off for Schottky and Frenkel pairs, nearly all in halides, and a like calculation of neutral oxygen vacancies was 0.8 eV off."}}, "run_times": {"this_property": ["Our DFT code, r²SCAN single point (68 atoms, 12 k-points): 13 s on 16 vCPUs (AMD EPYC).", "Our DFT code, HSE06 single point with band energies (68 atoms, 8 k-points, bands at 1 k-point): 5.2 min on 32 vCPUs (AMD EPYC).", "Our DFT code, r²SCAN single point with band energies (68 atoms, 30 k-points, bands at 4 k-points): 21 s on 16 vCPUs (AMD EPYC).", "Our DFT code, r²SCAN DFPT Γ-point phonons, permittivity and Born charges with their ground state (68 atoms, 12 k-points, further k-points of its own for the field's response): 7.2 min on 16 vCPUs (AMD EPYC).", "pydefect, finite-size charge corrections, 18 runs: 2 to 7 s each on 4 vCPUs, summing to 55 s.", "Its runs, timed or not, include those on the perfect crystal, and any on an element, but not those behind its hull of competing phases."]}}